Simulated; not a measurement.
{"formula": "AgPd(IO3)3", "space_group": "P-1", "property": "relaxed structure and ground state", "method": {"name": "PBE", "program": "dft", "in_general": "The crystal is relaxed with density functional theory in a plane-wave PAW code, using PBE, a GGA functional, with spin. DFT starts from a learned potential's guess (PET-MAD or PET-OMat) where that lies near the starting structure, and from the starting structure too where the guess goes far. A few collinear magnetic orders are tried wherever a moment survives, and the relaxation keeps the starting symmetry unless such an order lowers it. All this is at 0 K, for perfectly ordered crystals, without zero-point energy, spin–orbit coupling, a Hubbard U or long-range dispersion forces."}, "structure": {"cell": {"a": 7.481, "b": 8.917, "c": 8.182, "alpha": 65.93, "beta": 82.04, "gamma": 88.85}, "sites": [["Ag", "2i", 0.3368, 0.1097, 0.1865], ["Pd", "1a", 0, 0, 0], ["Pd", "1b", 0, 0, 0.5], ["I", "2i", 0.2746, 0.6913, 0.7158], ["I", "2i", 0.2573, 0.2371, 0.6049], ["I", "2i", 0.2997, 0.725, 0.1952], ["O", "2i", 0.0706, 0.2206, 0.7945], ["O", "2i", 0.1819, 0.9016, 0.6704], ["O", "2i", 0.1042, 0.2255, 0.4445], ["O", "2i", 0.2374, 0.6109, -0.0392], ["O", "2i", 0.2617, 0.9367, 0.0161], ["O", "2i", 0.2813, 0.458, 0.5114], ["O", "2i", 0.328, 0.8135, 0.3609], ["O", "2i", 0.4605, 0.2835, 0.8794], ["O", "2i", 0.5175, 0.7511, 0.6717]], "relaxed_in": "PBE", "starting_structure": "a measured one from the Crystallography Open Database", "before_relaxation": {"space_group": "P-1", "cell": {"a": 7.315, "b": 7.991, "c": 8.575, "alpha": 63.75, "beta": 76.59, "gamma": 82.27}, "sites": [["Ag", "2i", 0.3167, 0.1786, 0.1575], ["Pd", "1a", 0, 0, 0], ["Pd", "1b", 0, 0, 0.5], ["I", "2i", 0.2465, 0.644, 0.768], ["I", "2i", 0.2798, 0.2091, 0.603], ["I", "2i", 0.3058, 0.7156, 0.2144], ["O", "2i", 0.0791, 0.2238, 0.7721], ["O", "2i", 0.0894, 0.8586, 0.731], ["O", "2i", 0.1405, 0.2263, 0.4422], ["O", "2i", 0.2136, 0.5601, 0.0035], ["O", "2i", 0.2738, 0.9311, 0.0134], ["O", "2i", 0.3214, 0.4513, 0.5092], ["O", "2i", 0.325, 0.8335, 0.3455], ["O", "2i", 0.4461, 0.3266, 0.8576], ["O", "2i", 0.4625, 0.7641, 0.6871]]}}, "values": {"volume_Å3_per_atom": 17.61, "density_g_per_cm3": 4.98, "formation_energy_eV_per_atom": -0.261, "band_gap_eV": 1.49, "least_direct_gap_eV": 1.51, "magnetic_order": "none"}, "measured": ["Measured at 173 K: a = 7.315 Å, b = 7.991 Å, c = 8.575 Å, α = 63.75°, β = 76.59° and γ = 82.27° (Sun et al., Inorganic Chemistry, 2010; COD 4316839). The relaxed volume is 12.8% larger. In the measured cell, the relaxed fractional coordinates put the farthest atom 0.77 Å from its measured place. One Ag atom's 6 nearest O in the measured crystal lie at a mean of 2.61 Å, and in the relaxed one the same atoms lie at a mean of 2.84 Å. Either the calculation or the measurement may be at fault, since published coordinates are often much less sure than the cell."], "notes_on_the_results": {"notes": ["Relaxed AgPd(IO₃)₃: space group P-1, 28 atoms in the primitive cell, 17.61 Å³ per atom, 4.98 g/cm³", "Neighbours: Ag has 4 O at 2.38 to 2.58 Å [AgO₄, all to one side, with angles of 65 to 165°; 1 more O at 3.04 Å]. Pd1 and Pd2 have 4 O at 2.01 to 2.03 Å [PdO₄ square]. I1, I2 and I3 have 3 O at 1.80 to 1.90 Å [IO₃ trigonal pyramid]. O1, O2 and O3 have 1 I at 1.89 to 1.90 Å and 1 Pd at 2.01 to 2.02 Å (I–O–Pd 116 to 123°). O4 and O6 have 1 I at 1.80 to 1.81 Å. O5 has 1 I at 1.90 Å, 1 Pd at 2.03 Å (I–O–Pd 116°) and 1 Ag at 2.58 Å. O7, O8 and O9 have 1 I at 1.82 to 1.86 Å and 1 Ag at 2.38 to 2.43 Å (I–O–Ag 105 to 126°). The shortest Ag–Pd distance is 3.19 Å.", "The strongest bonds, judged by their lengths, form layers, and the shortest contact between those is I–O at 2.70 Å.", "DFT ends in this structure from a learned potential's guess, which lay near the starting structure.", "Formation energy: −0.261 eV per atom, from fcc Ag (space group Fm-3m), fcc Pd (space group Fm-3m), solid I₂ (space group Cmce) and O₂ molecules.", "Magnetism: no moments survive from a start with parallel spins.", "Band gap (PBE): 1.49 eV, indirect, from Γ to the zone-boundary point k = (0.5, 0, 0). The least direct gap is 1.51 eV, at the zone-boundary point k = (0.5, 0, 0). Here k is in the reciprocal axes of the conventional cell."]}, "run_times": {"this_calculation": ["The learned potential PET-MAD, first guess at the structure, which DFT may not use (28 atoms): 18 s on 4 vCPUs (Intel Xeon).", "PBE single point (28 atoms, 3×3×3 k-mesh, spin-polarised): 10 s on 16 vCPUs (AMD EPYC).", "PBE relaxation, 3 runs (28 atoms): from 23 s (96 k-points, 2 steps) to 77 s (3×3×3 k-mesh, 14 steps) on 16 vCPUs, summing to 2.4 min.", "PBE single point with band energies, 2 runs (28 atoms, 3×3×3 k-mesh): 10 s (bands at 46 k-points) and 31 s (bands at 108 k-points) on 16 vCPUs (AMD EPYC).", "Together these used 53 vCPU-minutes."]}}